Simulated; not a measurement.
{"title": "SiF₄(g) → SiF₃* + F*, at two bonded surface atoms (bare Ge and bare Ge) on otherwise H-covered Ge(110)", "sort": "dissociative adsorption", "process": "epitaxy on Ge from the vapour, or its doping, pretreatment or contamination", "equation": "SiF₄(g) → SiF₃* + F*", "surface": "H-covered Ge(110): unreconstructed. Each dangling bond bears H, except at the reacting site. The site is two bonded surface atoms (Ge and Ge), which are bare. What it costs to uncover a site isn't counted. In the equation, * marks a group on the surface.", "molecules": ["silicon tetrafluoride"], "series": [{"series": "dissociative adsorption, as the reaction changes (crystal: Ge; face: (110); cover of the other sites: H; at two bonded surface atoms (bare Ge and bare Ge))", "what_changes": "the reaction", "here": "SiF₄(g) → SiF₃* + F*"}, {"series": "dissociative adsorption, as the crystal changes (reaction: SiF₄(g) → SiF₃* + F*; face: (110); cover of the other sites: H; site: two bonded surface atoms)", "what_changes": "the crystal", "here": "Ge, at two bonded surface atoms (bare Ge and bare Ge)"}, {"series": "dissociative adsorption, as the face changes (reaction: SiF₄(g) → SiF₃* + F*; crystal: Ge; cover of the other sites: H)", "what_changes": "the face", "here": "(110), at two bonded surface atoms (bare Ge and bare Ge)"}], "method": {"slab": "The slab has 5 atomic layers, and was built at the bulk's r²SCAN+rVV10 lattice constants. Its lowest layer is held, as is the underside's ending of H. The top's reconstruction and cover were chosen, and weren't tested against others. For this record DFT relaxed all but the 24 held atoms of the slab's 82 (Ge₆₀H₂₂), in a periodic cell of 12.00 by 11.31 Å at 90° (1.36 nm²) that is 27.5 Å high.", "dft": "Plane-wave PAW DFT in our DFT code, with a cutoff of 570 eV (around which the plane waves fade out), a 2×2 mesh of k-points shifted from Γ by 0.5 and 0.5 of a step, Gaussian smearing of 0.02 eV and a dipole correction. Each gas is one molecule in a box, at the same cutoff. Structures were converged on r²SCAN+rVV10's own forces, to 0.03 eV/Å unless a doubt says otherwise, by our optimiser, in which a learned potential only chooses the next point. Each energy is then a single point with a search for lower electronic states, magnetic ones included. The values in HSE06-D3(BJ), rev-vdW-DF2 and RPBE are such single points on r²SCAN+rVV10's structures, and not those methods' own minima or saddles. RPBE has no dispersion term, so can put a state that dispersion binds, as it does a large adsorbed molecule, far too high.", "search": "Paths were searched with the potential PET-MAD (PET-MAD-S 1.6, learned from r²SCAN without spin), with D3(BJ) added. From 2 choices of reacting atoms it relaxed 112 poses with the bonds half made, tried to climb from 16 of them to saddles, and drove the bonds from 10 other starts, and found 15 paths, repeats included. One of the lowest paths was then tried in DFT. Each saddle has a negative curvature in DFT, and was followed down on both sides. A lower path, or another reaction altogether, may exist. Any barrier between the gas and the path's start wasn't searched for in DFT.", "clusters": "A value “on a cluster” is the slab's in HSE06-D3(BJ), plus the named method's less HSE06-D3(BJ)'s on H12F4Ge6Si, which is cut from each structure around the reacting atoms, with H on its 10 cut bonds. A gas is its own cluster. Those runs are our DFT code's, all-electron and scalar-relativistic, with the functionals in x2c-TZVPPall with added diffuse functions, and with no counterpoise correction. Whatever the cluster leaves out, such as most of a molecule's binding by dispersion, stays the hybrid's. As a test of the cut, the change from r²SCAN+rVV10 to HSE06-D3(BJ) in the barrier differs by 0.01 eV between cluster and slab, or 2% of that value.", "zero_point_terms": "They are harmonic, from the vibrations of 13 atoms at and around the reacting bonds, with all the others held. Each is for r²SCAN+rVV10's own states, and needn't suit a method whose value is between others.", "warnings": "The optimiser's points go through the program's interface for dynamics, which can warn of a trajectory's energy whenever the search jumps to an unrelated structure. A real change of electronic state at a given structure shows against its single point, and is then listed as a doubt."}, "known_errors": ["This sort of step missed our check against measurements. Against 3 measured activation energies of hydrides' and HCl's sticking on Si(001) and Ge(001), with zero-point terms added and the lowest of our mechanisms for each, r²SCAN+rVV10 was off by 0.33 eV on average (98% of their mean size), and too low in each. On the same structures the error was 0.26 eV (77%) in HSE06-D3(BJ), 0.21 eV (62%) in rev-vdW-DF2, 0.19 eV (57%) in RPBE. An apparent activation energy of sticking is only a rough measure of the saddle's energy from the gas.", "In 94 random steps of this kind, a second search with two to four times the tries found a path more than 0.1 eV lower, or one with no barrier, in 6, where barriers averaged 1.0 eV. Six slower ones hadn't ended, and neither search can find a mechanism that wasn't among its routes.", "On our structures, mostly of non-metals, VASP's single points repeated 133 of r²SCAN+rVV10's barriers to 0.008 eV on average (1% of their mean size), and 159 reaction energies to 0.012 eV (1%). A finer k-mesh moved such values by under 0.01 eV on average (under 1%), and by 0.17 eV at most.", "Energies are electronic ones, extrapolated to no smearing, with no zero-point, thermal or entropy terms and no spin–orbit coupling. They hold for this slab and coverage, and the slab's size wasn't varied for this case."], "doubts": ["Some of these results are doubtful; see the notes after them."], "reacting_bonds": {"site_and_mechanism": "SiF₃ goes to a surface Ge atom and F to the other", "bonds_to_form": ["Si83–Ge8", "F84–Ge4"], "bonds_to_break": ["Si83–F84"]}, "outcome": "One saddle was found on the path.", "values": [{"quantity": "barrier", "definition": "The energy of the saddle less that of the adsorbed complex. The path itself starts 0.76 eV above the latter, and no barrier between those two was calculated.", "eV": {"r²SCAN+rVV10": 0.78, "HSE06-D3(BJ)": 0.8, "rev-vdW-DF2": 0.87, "RPBE": 1.02, "ωB97M-V on a cluster": 0.78}, "agreement": "The slab's 3 methods with dispersion span 0.09 eV, or 12% of r²SCAN+rVV10's value.", "zero_point_term_to_add_eV": {"r²SCAN+rVV10": -0.01}}, {"quantity": "saddle's energy from the gas", "definition": "The energy of the saddle less that of the reactants apart. It's negative where the saddle lies below the gas's level.", "eV": {"r²SCAN+rVV10": 0.55, "HSE06-D3(BJ)": 0.52, "rev-vdW-DF2": 0.7, "RPBE": 1.21, "ωB97M-V on a cluster": 0.5}, "agreement": "The slab's 3 methods with dispersion agree on the sign, and span 0.18 eV, or 33% of r²SCAN+rVV10's value. RPBE, without dispersion, has the same sign as r²SCAN+rVV10.", "zero_point_term_to_add_eV": {"r²SCAN+rVV10": 0.0}}, {"quantity": "reverse barrier", "definition": "The energy of the saddle less that of the path's end.", "eV": {"r²SCAN+rVV10": 1.11, "HSE06-D3(BJ)": 1.15, "rev-vdW-DF2": 0.97, "RPBE": 1.04, "ωB97M-V on a cluster": 1.12}, "agreement": "The slab's 3 methods with dispersion span 0.18 eV, or 16% of r²SCAN+rVV10's value.", "zero_point_term_to_add_eV": {"r²SCAN+rVV10": 0.0}}, {"quantity": "largest rise", "definition": "Each method's own largest rise from one state to a later one, between the reactants and the products, among the states that it calculated. In r²SCAN+rVV10 it's from the adsorbed complex to the saddle.", "eV": {"r²SCAN+rVV10": 0.78, "HSE06-D3(BJ)": 0.8, "rev-vdW-DF2": 0.87, "RPBE": 1.21, "ωB97M-V on a cluster": 0.78}, "agreement": "The slab's 3 methods with dispersion span 0.09 eV, or 12% of r²SCAN+rVV10's value.", "zero_point_term_to_add_eV": {"r²SCAN+rVV10": -0.01}}, {"quantity": "adsorption energy", "definition": "The energy of the adsorbed complex less that of the reactants apart. It's negative where the gas binds, before it reacts. Only places near the reacting sites were searched.", "eV": {"r²SCAN+rVV10": -0.24, "HSE06-D3(BJ)": -0.28, "rev-vdW-DF2": -0.18, "RPBE": 0.19, "ωB97M-V on a cluster": -0.28}, "agreement": "The slab's 3 methods with dispersion agree on the sign, and span 0.10 eV, or 42% of r²SCAN+rVV10's value. RPBE, without dispersion, has the opposite sign to r²SCAN+rVV10.", "zero_point_term_to_add_eV": {"r²SCAN+rVV10": 0.01}}, {"quantity": "reaction energy", "definition": "The energy of the path's end less that of the reactants apart. It's negative where the step releases energy. The product is the minimum in which this path ends, and may not be the lowest.", "eV": {"r²SCAN+rVV10": -0.57, "HSE06-D3(BJ)": -0.63, "rev-vdW-DF2": -0.27, "RPBE": 0.17, "ωB97M-V on a cluster": -0.61}, "agreement": "The slab's 3 methods with dispersion agree on the sign, and span 0.36 eV, or 63% of r²SCAN+rVV10's value. RPBE, without dispersion, has the opposite sign to r²SCAN+rVV10.", "zero_point_term_to_add_eV": {"r²SCAN+rVV10": 0.0}}], "rate_constants": {"about": "log₁₀ of rates in s⁻¹ over one saddle at one site, by harmonic transition-state theory. Each takes its method's energies, and r²SCAN+rVV10's quantum vibrations of the atoms that the zero-point terms cover, with those under 50 cm⁻¹ raised to that. The spread is that of the methods with dispersion. It isn't the whole error, since tunnelling, other paths, anharmonic motion and the other atoms' entropy are left out. None is given where a barrier is too low for the theory, or from a molecule that the method binds by under 3kT. They haven't been checked against measurements, and aren't rates of growth or etching.", "tables": [{"of": "From the gas over the saddle. It's for a free site and an ideal gas at 1 Torr, and holds while adsorbed molecules mostly desorb again. None is given where they would mostly fill the site.", "rates": [{"celsius": 300, "log10_per_second": {"r²SCAN+rVV10": -3.6, "HSE06-D3(BJ)": -3.3, "rev-vdW-DF2": -4.9, "RPBE": -9.4, "ωB97M-V on a cluster": -3.2}, "spread_in_decades": 1.7}, {"celsius": 400, "log10_per_second": {"r²SCAN+rVV10": -2.8, "HSE06-D3(BJ)": -2.5, "rev-vdW-DF2": -3.9, "RPBE": -7.7, "ωB97M-V on a cluster": -2.4}, "spread_in_decades": 1.5}, {"celsius": 500, "log10_per_second": {"r²SCAN+rVV10": -2.1, "HSE06-D3(BJ)": -1.9, "rev-vdW-DF2": -3.1, "RPBE": -6.4, "ωB97M-V on a cluster": -1.9}, "spread_in_decades": 1.2}]}, {"of": "From the adsorbed complex over the saddle. The molecule can desorb instead, so this doesn't rank gases by how readily they react.", "rates": [{"celsius": 300, "log10_per_second": {"r²SCAN+rVV10": 4.6, "HSE06-D3(BJ)": 4.5, "rev-vdW-DF2": 3.8, "RPBE": null, "ωB97M-V on a cluster": 4.6}, "spread_in_decades": 0.8}, {"celsius": 400, "log10_per_second": {"r²SCAN+rVV10": 5.6, "HSE06-D3(BJ)": 5.5, "rev-vdW-DF2": null, "RPBE": null, "ωB97M-V on a cluster": 5.6}}, {"celsius": 500, "log10_per_second": {"r²SCAN+rVV10": 6.4, "HSE06-D3(BJ)": 6.3, "rev-vdW-DF2": null, "RPBE": null, "ωB97M-V on a cluster": 6.4}}]}, {"of": "Backwards from the path's end over the saddle.", "rates": [{"celsius": 300, "log10_per_second": {"r²SCAN+rVV10": 2.6, "HSE06-D3(BJ)": 2.3, "rev-vdW-DF2": 3.9, "RPBE": 3.3, "ωB97M-V on a cluster": 2.6}, "spread_in_decades": 1.6}, {"celsius": 400, "log10_per_second": {"r²SCAN+rVV10": 4.1, "HSE06-D3(BJ)": 3.8, "rev-vdW-DF2": 5.2, "RPBE": 4.6, "ωB97M-V on a cluster": 4.0}, "spread_in_decades": 1.4}, {"celsius": 500, "log10_per_second": {"r²SCAN+rVV10": 5.1, "HSE06-D3(BJ)": 4.9, "rev-vdW-DF2": 6.1, "RPBE": 5.6, "ωB97M-V on a cluster": 5.1}, "spread_in_decades": 1.2}]}]}, "states": {"about": "All of these are r²SCAN+rVV10's, unless a key names another method. An atom's number is its place in the cell, and a bonded neighbour is any atom within about 1.3 times the sum of the covalent radii, which at a saddle can be a mere contact. Energies count from the surface before the step, with any arriving gas far away. An imaginary wavenumber is from DFT's curvature along a direction that the optimiser's model gave, so its size is a lower limit. Stiff vibrations are the harmonic ones above 1300 cm⁻¹, of the atoms around the reacting bonds alone. Bader's charges are left out where their basins were doubtful, and on a slab with covalent bonds between like atoms, where their signs can mislead. Löwdin's are on another scale, and are too positive by the electrons that their orbitals miss, as their mean shows. A slab's gap and edges are those of the whole thin slab at its k-points, surface states and underside included, so they aren't the material's own. Those points omit Γ, so they can overstate even the slab's gap, and serve only to compare states. Where a molecule has no bound empty level, its LUMO is a state of its box. The dipole is the whole cell's, and is positive where its positive end is on top.", "in_order": [{"state": "the surface before the step", "is": "a minimum", "stiff_vibrations_per_cm": [2015, 2043], "bonded_neighbours_Å": {"Ge4": "Ge8 2.43, Ge7 2.43, Ge16 2.43", "Ge8": "Ge4 2.43, Ge5 2.50, Ge20 2.57"}, "loewdin_charges_e": {"Ge4": 0.18, "Ge8": -0.08, "mean of all atoms": 0.03}, "gap_eV": {"r²SCAN+rVV10": 0.98, "HSE06-D3(BJ)": 1.33}, "band_edges_from_the_vacuum_eV": {"r²SCAN+rVV10": {"highest_filled": -5.0, "lowest_empty": -4.02}, "HSE06-D3(BJ)": {"highest_filled": -5.14, "lowest_empty": -3.81}}, "dipole_e_Å": -0.06}, {"state": "the arriving gas", "is": "a molecule of SiF₄", "lengths_Å": {"Si83–F84": 1.56}, "bonded_neighbours_Å": {"Si83": "F87 1.56, F86 1.56, F85 1.56, F84 1.56", "F84": "Si83 1.56"}, "loewdin_charges_e": {"Si83": 2.19, "F84": -0.47, "mean of all atoms": 0.06}, "homo_lumo_gap_eV": {"r²SCAN+rVV10": 10.54, "HSE06-D3(BJ)": 11.55}}, {"state": "the adsorbed complex", "is": "a minimum off the path, the lowest that was found with the gas whole, which may lie at another site", "energy_eV": -0.24, "lengths_Å": {"Si83–F84": 1.56, "F85–Ge4": 2.86, "Si83–Ge4": 3.88}, "stiff_vibrations_per_cm": [2015, 2044], "bonded_neighbours_Å": {"Ge4": "Ge8 2.43, Ge16 2.43, Ge7 2.43", "Si83": "F86 1.56, F87 1.56, F84 1.56, F85 1.57", "F84": "Si83 1.56", "F85": "Si83 1.57"}, "loewdin_charges_e": {"Ge4": 0.2, "Si83": 2.16, "F84": -0.46, "F85": -0.46, "mean of all atoms": 0.03}, "gap_eV": {"r²SCAN+rVV10": 1.1, "HSE06-D3(BJ)": 1.45}, "dipole_e_Å": -0.01}, {"state": "the path's start", "is": "a minimum", "energy_eV": 0.52, "lengths_Å": {"Si83–Ge8": 2.52, "F84–Ge4": 3.43, "Si83–F84": 1.65}}, {"state": "the saddle", "is": "a saddle", "energy_eV": 0.55, "lengths_Å": {"Si83–Ge8": 2.48, "F84–Ge4": 2.63, "Si83–F84": 1.71}, "angles_deg": {"F84–Si83–Ge8": 79, "Si83–F84–Ge4": 109}, "imaginary_wavenumber_per_cm": 38, "stiff_vibrations_per_cm": [2059, 2098], "bonded_neighbours_Å": {"Ge4": "Ge8 2.41, Ge16 2.41, Ge7 2.42", "Ge8": "Ge4 2.41, Ge5 2.44, Ge20 2.46, Si83 2.48", "Si83": "F87 1.59, F86 1.60, F85 1.64, F84 1.71, Ge8 2.48", "F84": "Si83 1.71"}, "loewdin_charges_e": {"Ge4": 0.32, "Ge8": -0.09, "Si83": 1.84, "F84": -0.51, "mean of all atoms": 0.03}, "gap_eV": {"r²SCAN+rVV10": 1.08, "HSE06-D3(BJ)": 1.47}, "dipole_e_Å": -0.83}, {"state": "the path's end", "is": "a minimum", "energy_eV": -0.57, "lengths_Å": {"Si83–Ge8": 2.37, "F84–Ge4": 1.77, "Si83–F84": 3.98}, "stiff_vibrations_per_cm": [2057, 2057], "bonded_neighbours_Å": {"Ge4": "F84 1.77, Ge16 2.43, Ge7 2.44, Ge8 2.44", "Ge8": "Si83 2.37, Ge5 2.44, Ge4 2.44, Ge20 2.45", "Si83": "F86 1.58, F87 1.58, F85 1.58, Ge8 2.37", "F84": "Ge4 1.77"}, "loewdin_charges_e": {"Ge4": 0.59, "Ge8": -0.16, "Si83": 1.72, "F84": -0.49, "mean of all atoms": 0.03}, "gap_eV": {"r²SCAN+rVV10": 2.11, "HSE06-D3(BJ)": 2.48}, "dipole_e_Å": -0.39}]}, "structures": {"about": "Positions in Å of the reacting groups and the atoms that hold them, with the vacuum along +z. The slab is periodic in its plane, so two bonded atoms may be printed a cell apart. The minima and saddles are r²SCAN+rVV10's.", "the path's start": "Ge4 2.09 4.49 14.85; Ge5 5.98 4.25 15.20; Ge7 0.00 5.65 15.19; Ge8 4.06 5.75 15.41; Ge16 2.01 2.76 13.18; Ge20 3.99 7.07 13.28; Si83 3.68 6.69 17.71; F84 3.40 5.08 17.96; F85 4.02 8.14 17.01; F86 2.23 7.14 18.22; F87 4.84 6.80 18.80", "the saddle": "Ge4 2.06 4.50 14.84; Ge5 5.96 4.27 15.18; Ge7 -0.03 5.65 15.18; Ge8 4.04 5.79 15.30; Ge16 1.99 2.72 13.20; Ge20 4.02 7.12 13.24; Si83 3.37 6.29 17.64; F84 2.60 4.78 17.40; F85 4.16 7.72 17.49; F86 1.99 6.96 18.09; F87 4.27 5.72 18.82", "the path's end": "Ge4 2.00 4.28 15.10; Ge5 6.01 4.23 15.18; Ge7 -0.02 5.65 15.21; Ge8 4.03 5.63 15.20; Ge16 2.00 2.79 13.18; Ge20 4.00 7.11 13.24; Si83 3.98 6.57 17.38; F84 2.03 3.21 16.51; F85 4.01 8.15 17.50; F86 2.69 6.09 18.15; F87 5.23 6.05 18.19"}, "notes_on_the_results": {"doubts": ["The path's start lies 0.76 eV above the adsorbed complex. No path up to it was converged, so a higher saddle may lie there. Or a much easier way may start from that complex."]}, "run_times": ["relaxations with the learned potential PET-MAD and D3(BJ) (82 atoms): 18 s on 8 vCPUs (Intel Xeon).", "search for the step's paths with the learned potential PET-MAD and D3(BJ) (87 atoms): 2,104 s on 16 vCPUs (AMD EPYC).", "r²SCAN+rVV10 relaxation in our DFT code, with the learned potential PET-MAD choosing the steps, 4 runs (82 to 87 atoms): 157 to 559 s each on 16 vCPUs (AMD EPYC, Intel Xeon).", "r²SCAN+rVV10 single point in our DFT code, with a search for lower electronic states, 7 runs (82 to 87 atoms): 247 to 816 s each on 16 vCPUs (AMD EPYC, AMD EPYC 9755, Intel Xeon, Intel Xeon 6975P-C).", "r²SCAN+rVV10 relaxation of a molecule in our DFT code, with the learned potential PET-MAD choosing the steps (5 atoms): 40 s on 8 vCPUs (Intel Xeon).", "r²SCAN+rVV10 single point of a molecule in our DFT code, with a search for lower electronic states (5 atoms): 40 s on 8 vCPUs (Intel Xeon).", "r²SCAN+rVV10 search for saddles and their ends in our DFT code, with the learned potential PET-MAD choosing the steps (87 atoms): 603 s on 16 vCPUs (AMD EPYC).", "rev-vdW-DF2 single point of a molecule in our DFT code, with a search for lower electronic states (5 atoms): 17 s on 8 vCPUs (Intel Xeon).", "RPBE single point of a molecule in our DFT code, with a search for lower electronic states (5 atoms): 15 s on 8 vCPUs (AMD EPYC 9755).", "HSE06-D3(BJ) single point of a molecule in our DFT code, with a search for lower electronic states (5 atoms): 32 s on 8 vCPUs (AMD EPYC 9755).", "rev-vdW-DF2 single point in our DFT code, with a search for lower electronic states (82 atoms): 147 s on 16 vCPUs (AMD EPYC).", "RPBE single point in our DFT code, with a search for lower electronic states (82 atoms): 160 s on 16 vCPUs (AMD EPYC).", "HSE06-D3(BJ) single point in our DFT code, with a search for lower electronic states (82 atoms): 1,383 s on 16 vCPUs (Intel Xeon).", "rev-vdW-DF2 single points on 3 structures in our DFT code, with a search for lower electronic states (87 atoms): 834 s on 16 vCPUs (Intel Xeon).", "RPBE single points on 3 structures in our DFT code, with a search for lower electronic states (87 atoms): 409 s on 16 vCPUs (AMD EPYC).", "HSE06-D3(BJ) single points on 3 structures in our DFT code, with a search for lower electronic states (87 atoms): 5,357 s on 16 vCPUs (Intel Xeon).", "r²SCAN+rVV10 force constants by finite differences in our DFT code, 4 runs (82 to 87 atoms): 706 to 2,467 s each on 16 vCPUs (AMD EPYC, Intel Xeon).", "r²SCAN+rVV10 force constants by finite differences in our DFT code (5 atoms): 202 s on 8 vCPUs (AMD EPYC 9755).", "single points of a molecule or a capped cluster in HSE06-D3(BJ), ωB97M-V, r²SCAN+rVV10, in a triple-zeta basis, in our DFT code, 5 runs (5 to 23 atoms): 5 to 102 s each on 8 vCPUs (AMD EPYC, Intel Xeon)."]}